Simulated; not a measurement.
{"formula": "FeAlH3", "space_group": "Cmcm", "property": "electric field gradients and quadrupole couplings", "method": {"name": "r²SCAN+rVV10", "program": "dft", "known_error": "In our tests on 74 crystals, 83 quadrupole couplings of various elements lay typically 10% from the measured ones, and within 25% four times in five, though small ones can be far off."}, "notes": ["The gradients are for atoms at rest. Vzz is the tensor's principal value of largest size. A coupling is the size of eQVzz/h, for the isotope's tabulated quadrupole moment Q (Stone, IAEA, INDC(NDS)-0833, 2021). A site's number counts its element's sites in the structure's order.", "Our tests had no ²H."], "caution": "The crystal's structure or ground state is in some doubt; see the notes after the results.", "values": {"sites": {"Fe": {"Vzz_1e21_V_per_m2": 4.82, "asymmetry": 0.25}, "Al": {"Vzz_1e21_V_per_m2": 2.98, "asymmetry": 0.15, "Vzz_axis": "along b", "isotope": "27Al", "quadrupole_coupling_size_MHz": 10.6, "highest_NQR_line_MHz": 3.15}, "H1": {"Vzz_1e21_V_per_m2": 0.88, "asymmetry": 0.5, "isotope": "2H", "quadrupole_coupling_size_MHz": 0.061, "highest_NQR_line_MHz": 0.053}, "H2": {"Vzz_1e21_V_per_m2": 1.0, "asymmetry": 0.11, "isotope": "2H", "quadrupole_coupling_size_MHz": 0.069, "highest_NQR_line_MHz": 0.054}}}, "structure": {"cell": {"a": 2.801, "b": 12.616, "c": 4.09}, "sites": [["Fe", "4c", 0, 0.0819, 0.25], ["Al", "4c", 0, 0.4212, 0.25], ["H", "4c", 0, 0.643, 0.25], ["H", "8f", 0, 0.1731, 0.0037]], "relaxed_in": "r²SCAN+rVV10", "starting_structure": "a calculated one from the Alexandria database"}, "ground_state": {"method": "r²SCAN+rVV10", "program": "dft", "energy_above_hull_meV_per_atom": 86, "magnetic_order": "none"}, "notes_on_the_results": {"notes": ["By Löwdin's projections, Al's p orbital along the axis of Vzz holds 0.57 electrons, and the two across it 0.74 each on average. These counts move charge from anions to cations, so they compare only between sites with like neighbours, and to about 0.03 electron. In our tests an imbalance of under 0.2 electron followed the gradient poorly.", "The remaining notes are on the crystal's structure and ground state.", "In r²SCAN+rVV10, a gap as narrow as this crystal's is often half the real one, or less."]}, "run_times": {"this_property": ["r²SCAN+rVV10 single point with electric field gradients (10 atoms, 560 k-points): 12 s on 4 vCPUs (Intel Xeon).", "r²SCAN+rVV10 single point (10 atoms, 560 k-points): 16 s on 4 vCPUs (Intel Xeon).", "Together these used 1.9 vCPU-minutes."]}}